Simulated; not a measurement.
{"formula": "TiTa4W3", "space_group": "Pmmm", "property": "relaxed structure and formation energy", "method": {"name": "r²SCAN", "program": "dft", "known_error": "On alloys and other crystals with few anions or none in our tests, it missed measured formation enthalpies by 0.05 eV per atom and volumes by 1.5% on average. Its competing phases and elements may have used any of our builds. Put on one zero, their energies agreed within 0.13 meV per atom in nine of ten, but about one magnetic run in fifty ended in another state."}, "notes": ["A learned potential took the relaxation's first steps, and DFT finished it. No distortion of lower symmetry was looked for, except any that an order of spins or orbitals brings, so the crystal may be unstable against one.", "The values with spin–orbit coupling rest on a further run, with no atom moved. All the others leave it out.", "The hull is built from a list of measured and predicted phases of these elements, in the same method. Most of those were relaxed by a learned potential and then loosely by DFT, which in a few left the potential's cell as it was.", "In our tests the cohesive energies of 22 transition metals missed by 0.4 eV per atom on average, and a compound carries its elements' errors in proportion.", "The states at the Fermi level are averaged over about 0.1 eV.", "A label such as Ta1 counts that element's sites, in the structure's order.", "The formation energy is relative to ω-Ti (lower in r²SCAN than its usual form), bcc Ta and bcc W.", "Our list of phases has no other structure of this formula, so none was compared."], "values": {"formation_energy_eV_per_atom": -0.061, "energy_above_hull_meV_per_atom": 22, "cohesive_energy_eV_per_atom": 7.61, "band_gap_eV": 0.0, "states_at_fermi_level_per_eV_per_atom": 0.84, "unenhanced_sommerfeld_coefficient_mJ_per_K2_per_mol_of_atoms": 1.98, "density_g_per_cm3": 16.2, "volume_Å3_per_atom": 16.96, "magnetic_order": "none", "formation_energy_with_spin_orbit_eV_per_atom": -0.061, "band_gap_with_spin_orbit_eV": 0.0, "states_at_fermi_level_with_spin_orbit_per_eV_per_atom": 0.84, "dimensions_of_bonding": 3, "is_polar": false, "nearest_neighbours_Å": {"Ta–W": 2.76, "Ti–Ta": 2.8}, "neighbours": {"Ti": "8 Ta (4 at 2.80 and 4 at 2.85 Å), 4 W at 3.21 Å and 2 Ti at 3.23 Å", "Ta1": "4 W at 2.77 Å, 4 Ti at 2.80 Å and 6 Ta (2 at 3.23 and 4 at 3.28 Å)", "Ta2": "8 W (4 at 2.80 and 4 at 2.84 Å) and 6 Ta (4 at 3.20 and 2 at 3.23 Å)", "Ta3": "6 W (2 at 2.76 and 4 at 2.80 Å), 2 Ti at 2.85 Å and 6 Ta (2 at 3.20, 2 at 3.23 and 2 at 3.28 Å)", "W1": "8 Ta (4 at 2.76 and 4 at 2.80 Å) and 6 W (2 at 3.23 and 4 at 3.27 Å)", "W2": "8 Ta (2 at 2.77, 4 at 2.80 and 2 at 2.84 Å), 2 Ti at 3.21 Å and 4 W (2 at 3.23 and 2 at 3.27 Å)"}, "lowest_mixture_of_other_formulas": [{"formula": "TaW", "space_group": "Imma", "share_of_atoms": 0.5, "formation_energy_eV_per_atom": -0.107, "structure_is_from": "OQMD"}, {"formula": "Ta2W", "space_group": "I4/mmm", "share_of_atoms": 0.375, "formation_energy_eV_per_atom": -0.079, "structure_is_from": "Alexandria"}, {"formula": "Ti", "share_of_atoms": 0.125}], "energy_above_that_mixture_meV_per_atom": 22}, "structure": {"cell": {"a": 3.232, "b": 4.577, "c": 9.171}, "sites": [["Ti", "1a", 0, 0, 0], ["Ta", "1f", 0.5, 0.5, 0], ["Ta", "1h", 0.5, 0.5, 0.5], ["Ta", "2s", 0.5, 0, 0.2563], ["W", "1c", 0, 0, 0.5], ["W", "2r", 0, 0.5, 0.2453]], "relaxed_in": "r²SCAN", "before_relaxation": {"source": "a calculated one from the Alexandria database", "space_group": "Pmmm", "cell": {"a": 3.247, "b": 4.589, "c": 9.204}, "sites": [["Ti", "1a", 0, 0, 0], ["Ta", "1f", 0.5, 0.5, 0], ["Ta", "1h", 0.5, 0.5, 0.5], ["Ta", "2s", 0.5, 0, 0.2553], ["W", "1c", 0, 0, 0.5], ["W", "2r", 0, 0.5, 0.2459]]}}, "notes_on_the_results": {"notes": ["The relaxed crystal is itself among the listed phases, one from Alexandria.", "No lower state came from starting with parallel or opposed spins."]}, "run_times": {"relaxation_and_ground_state": ["The learned potential PET-MAD, first guess at the structure, which DFT may not use (8 atoms): 13 s on 4 vCPUs (Intel Xeon).", "r²SCAN single point, 29 runs: from 8 s (8 atoms, 224 k-points, light settings) to 2.0 min (16 atoms, 384 k-points, spin-polarised) on 4 vCPUs, summing to 14 min.", "r²SCAN relaxation, 3 runs (8 atoms): from 19 s (288 k-points, 6 steps) to 36 s (640 k-points, 4 steps) on 4 vCPUs (Intel Xeon), summing to 80 s.", "r²SCAN relaxation (16 atoms, 384 k-points, spin-polarised, 5 steps): 39 s on 16 vCPUs (AMD EPYC 9R45).", "r²SCAN single point with band energies (8 atoms, 324 k-points, bands at 269 k-points): 21 s on 4 vCPUs (Intel Xeon Platinum 8488C).", "r²SCAN single point with density of states (8 atoms, 180 k-points, 1,440-point k-mesh for the density of states): 69 s on 4 vCPUs (AMD EPYC 7571).", "r²SCAN+SOC single point with density of states (8 atoms, 180 k-points, 1,440-point k-mesh for the density of states): 87 s on 4 vCPUs (Intel Xeon 6975P-C).", "Together these used 83 vCPU-minutes."]}}